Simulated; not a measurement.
{"formula": "PaCu2Sn", "space_group": "P6_3/mmc", "property": "optical response and colour of a metal", "method": {"name": "r²SCAN", "program": "dft", "known_error": "In our tests on 21 metals, its reflectance near 633 nm missed the measured one by 4 percentage points in the median, but by 19 to 28 in copper, TiN and AuAl₂, and in an earlier test by 38 in VN."}, "notes": ["The spectrum is that of independent particles, without local fields or spin–orbit coupling. The free electrons' damping isn't calculated, but taken as 0.1 eV. The transitions between bands are smeared by 0.1 eV, and their lifetimes, which would smooth peaks and dips, are left out.", "A reflectance is a flat surface's at normal incidence, and the colour is that of its mirror reflection in daylight. They and ε are means over polarisations. The film is free-standing and has that mean ε, and the sunlight is AM1.5G. The sphere is far smaller than the wavelength, and a value for a range is a mean over photon energy. The dip is the lowest clear local minimum from 390 to 750 nm, and its place is only rough.", "r²SCAN puts the filled d bands of Cu too high, so any transitions from them begin too low, in a true metal by some tenths of an eV. These are the figures of the magnetic order that is given, and can change much with that order. The plasma energy and colour can be far off if the moments are false. Correlation, which makes the electrons of a narrow f band heavier, is left out, so the real plasma energies are probably lower. r²SCAN misplaces the f levels of Pa, so the transitions from or to them are unreliable.", "The lowest plasmon is taken as the first energy at which ε₁ rises through zero with an ε₂ under 2, or under 5 if that zero is sharp. The strongest peak of energy loss can lie far higher. Over 8 eV ε₁ often grazes zero, so the plasmon can be many eV wide, and another zero could have counted. Its energy hasn't been tested against measurement.", "The remaining notes are on the crystal's structure and ground state.", "Few compounds of Pa have been made, so a missing competing phase is likelier than usual.", "A partly filled 5f shell has several states in r²SCAN, and a calculation can end in one that is up to 0.1 eV per atom above the lowest, with another gap and another ranking of the magnetic orders. In our tests, r²SCAN's volumes for metals with moments on uranium, plutonium or americium ran from 6% too small to 15% too large.", "The ground state's moments on protactinium are the spins alone, without the orbital moments that spin–orbit coupling brings. The real moments on protactinium, and their order, may be quite different, and in many such metals they vanish.", "DFT can miss strong correlation in the 5f bands of protactinium, so the real states at the Fermi level may be quite different.", "r²SCAN can give a metal moments that are too large, or that the real one lacks, and can choose the wrong order."], "structure": {"cell": {"a": 4.464, "c": 8.719}, "sites": [["Pa", "2c", "1/3", "2/3", 0.25], ["Cu", "4f", "1/3", "2/3", 0.6028], ["Sn", "2a", 0, 0, 0]], "relaxed_in": "r²SCAN", "starting_structure": "a calculated one from the Alexandria database"}, "values": {"unscreened_plasma_energy_of_free_electrons_eV": 1.69, "least_unscreened_plasma_energy_over_polarisations_eV": 1.06, "polarisation_of_plasmon_and_onset": "across c", "lowest_plasmon_eV": 14.5, "interband_onset_eV": null, "reflectance_percent": {"450 nm": 46, "550 nm": 47, "633 nm": 53, "650 nm": 53}, "permittivity_at_633_nm": {"ε1": 1.5, "ε2": 22}, "dip_in_reflectance": {"wavelength_nm": 500, "reflectance_percent": 44}, "interband_ε2": {"0.5 eV": 56, "0.75 eV": 35, "1 eV": 29, "1.25 eV": 30, "1.5 eV": 32, "2 eV": 21, "3 eV": 16, "5 eV": 12}, "colour_CIELAB": {"L*": 75, "a*": 4, "b*": 2, "C*": 5}, "sunlight_absorbed_by_an_opaque_piece_percent": 47, "daylight_through_a_10_nm_film_percent": 27, "width_of_hyperbolic_range_eV": 0.0, "absorption_of_a_small_sphere_in_water_um2_per_um3": {"400 to 700 nm": 13, "700 to 1350 nm": 4.2}, "mean_interband_ε2_from_800_to_2500_nm": 35}, "ground_state": {"method": "r²SCAN", "program": "dft", "energy_above_hull_meV_per_atom": 0, "magnetic_order": "antiferromagnetic"}, "notes_on_the_results": {"notes": ["The free electrons' plasma energy is 1.69 eV (1.9 across c and 1.1 along c). The plasmon is given for light polarised across c, where the crystal conducts best. That polarisation's ε₁ first rises through zero at 0.11 eV, but with an ε₂ of 257 that is too damped to count as a plasmon. The lowest zero that is sharp, or has little loss, is the plasmon at 14.50 eV.", "For light polarised across c, the ε₂ of the transitions between bands is already over 1 at 0.3 eV, the lowest energy that is looked at, so no onset is given. A clear window, in which it stays under 1 just above the plasmon, is looked for only where the plasmon lies under 5 eV.", "At 633 nm, by axis, ε is 0.52 + 25i across c and 3.6 + 15i along c. Depending on the polarisation, it reflects 57% across c and 45% along c, a contrast of 12 points.", "The absorption of a small sphere of it in water has no strong, clear peak between 0.5 and 5 eV, but rises to 44 μm² per μm³ by 5 eV. The sphere's plasmon needs ε₁ near −3.5 and a small ε₂.", "From 4.23 eV to 4.50 eV, ε₁ is negative for one polarisation and positive for another, and that is the widest of several such stretches. But to count as hyperbolic it has to be larger in size than ε₂ in both, and no such range is 0.05 eV wide. Within that stretch it comes nearest at 4.27 eV, where ε is 1.7 + 14i across c and −2.6 + 21i along c.", "The remaining notes are on the crystal's structure and ground state.", "Spin–orbit coupling takes the ground state's density of states at the Fermi level from 0.44 to 0.57 per eV per atom.", "Spin–orbit coupling takes the ground state's largest spin moment from 0.69 to 0.43 μB."]}, "run_times": {"this_property": ["r²SCAN single point with independent-particle optics (8 atoms, 726 k-points, 69 empty bands, k·p interpolation between the k-points, spin-polarised): 65 min on 16 vCPUs (Intel Xeon)."]}}